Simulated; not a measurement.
{"formula": "VFe6Co", "space_group": "P4/mmm", "property": "plasma frequency and Fermi velocity", "method": {"name": "r²SCAN", "program": "The DFT code and BoltzTraP2 26.3.1", "known_error": "In our tests on 28 metals, its plasma frequencies missed the measured ones by 13% in the median and were mostly too high, most of all in the magnets Fe and FeSn, at 1.7 and 2.6 times the measured."}, "notes": ["BoltzTraP2 interpolated the bands from 1305 irreducible k-points. The sums over the Fermi surface are at 300 K, without spin–orbit coupling. The plasma frequency is Drude's, unscreened. All electrons are taken to have one mean free path λ, which isn't calculated. Correlations that make electrons heavier are left out.", "These are the figures of the magnetic order that is given, and can change much with that order.", "The remaining notes are on the crystal's structure and ground state.", "r²SCAN puts the magnetic metals Cr, Fe and Co too low in energy beside many of their compounds, so one that has been made can seem unstable, most of all where that element is among its competing phases.", "r²SCAN can give a metal moments that are too large, or that the real one lacks, and can choose the wrong order."], "values": {"plasma_frequency_eV": 4.55, "rms_fermi_velocity_1e5_m_per_s": 5.02, "resistivity_times_mean_free_path_1e-16_ohm_m2": 12.7, "lowest_plasma_frequency_eV": 4.4, "highest_plasma_frequency_eV": 4.62, "resistivity_times_mean_free_path_along_best_axis_1e-16_ohm_m2": 12.2, "resistivity_times_mean_free_path_along_worst_axis_1e-16_ohm_m2": 13.9, "spin_polarisation_of_current_percent": 18}, "structure": {"cell": {"a": 4.038, "c": 5.769}, "sites": [["V", "1a", 0, 0, 0], ["Fe", "1b", 0, 0, 0.5], ["Fe", "1c", 0.5, 0.5, 0], ["Fe", "4i", 0, 0.5, 0.2551], ["Co", "1d", 0.5, 0.5, 0.5]], "relaxed_in": "r²SCAN", "starting_structure": "a calculated one from the Open Quantum Materials Database"}, "ground_state": {"method": "r²SCAN", "program": "dft", "energy_above_hull_meV_per_atom": 14, "magnetic_order": "ferrimagnetic"}, "notes_on_the_results": {"notes": ["The plasma frequency is 4.62 eV in the ab plane and 4.40 along c, with a root mean square of 4.55.", "The resistivity times λ is 12.2 × 10⁻¹⁶ Ω m² in the ab plane and 13.9 along c, with a harmonic mean of 12.7.", "The mean plasma frequency is 3.50 eV for the majority spin and 2.90 eV for the minority spin, which add in squares. In these sums the two spins have 0.19 and 0.18 states per eV and atom, with root-mean-square velocities of 5.43 and 4.55 × 10⁵ m/s. With one relaxation time, the current's spin polarisation is 18%, in favour of the majority spin."]}, "run_times": {"this_property": ["r²SCAN single point with band energies, 10 runs (8 atoms, 864 k-points, spin-polarised): from 13 s (bands at 205 k-points) to 26 s (bands at 320 k-points) on 16 vCPUs (AMD EPYC), summing to 3.1 min.", "BoltzTraP2, band interpolation and Boltzmann transport, 4 runs (8 atoms): from 14 s (20 bands, 90 irreducible k-points) to 23 s (21 bands, 1,305 irreducible k-points) on 4 vCPUs (AMD EPYC), summing to 69 s.", "Together these used 54 vCPU-minutes."]}}